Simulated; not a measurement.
{"formula": "K2Mn(SO4)2·2H2O", "space_group": "P-1", "property": "relaxed structure and ground state", "method": {"name": "vdW-DF-cx", "program": "VASP 6.6.1", "in_general": "The crystal is relaxed with density functional theory in VASP, a plane-wave PAW code, using vdW-DF-cx, a nonlocal van der Waals functional, with spin. DFT starts from a learned potential's guess (PET-MAD or PET-OMat) where that lies near the starting structure, and from the starting structure too where the guess goes far. A few collinear magnetic orders are tried wherever a moment survives, and the relaxation keeps the starting symmetry unless such an order lowers it. All this is at 0 K, for perfectly ordered crystals, without zero-point energy, spin–orbit coupling or a Hubbard U. VASP gives the energies, forces and stresses, and our own optimiser moves the atoms and the cell, with the stress corrected for the finite cutoff.", "caveats": ["This functional's exchange is a GGA's, which makes a magnetic insulator's gap far too narrow, or closes it. In our test rev-vdW-DF2 gave NiCl₂ 1.0 eV, where HSE06 gave 4.2."]}, "notes": ["This functional's exchange is a GGA's, which makes a magnetic insulator's gap far too narrow, or closes it. In our test rev-vdW-DF2 gave NiCl₂ 1.0 eV, where HSE06 gave 4.2."], "values": {"volume_Å3_per_atom": 11.88, "density_g_per_cm3": 2.66, "formation_energy_eV_per_atom": -1.526, "band_gap_eV": 2.65, "least_direct_gap_eV": 2.65, "magnetic_order": "antiferromagnetic", "net_spin_moment_μB_per_formula_unit": 0.0, "largest_atomic_spin_moment_μB": 4.17}, "structure": {"cell": {"a": 6.542, "b": 7.308, "c": 10.707, "alpha": 72.79, "beta": 74.17, "gamma": 70.14}, "sites": [["K", "2i", 0.2128, 0.2476, 0.0995], ["K", "2i", 0.2609, 0.7338, 0.4304], ["Mn", "2i", 0.2466, 0.0336, 0.7494], ["H", "2i", 0.1628, 0.4311, 0.7186], ["H", "2i", 0.2577, 0.6624, 0.8631], ["H", "2i", 0.3695, 0.6803, 0.708], ["H", "2i", 0.3713, 0.3331, 0.7937], ["S", "2i", 0.2553, 0.7748, 0.0747], ["S", "2i", 0.2695, 0.2279, 0.4132], ["O", "2i", 0.0746, 0.3717, 0.36], ["O", "2i", 0.11, 0.8736, 0.186], ["O", "2i", 0.1411, 0.6576, 0.0401], ["O", "2i", 0.1921, 0.1063, 0.5474], ["O", "2i", 0.232, 0.7322, 0.7717], ["O", "2i", 0.2958, 0.3171, 0.7296], ["O", "2i", 0.3079, 0.9356, 0.9556], ["O", "2i", 0.393, 0.0861, 0.3217], ["O", "2i", 0.4213, 0.3333, 0.4237], ["O", "2i", 0.4658, 0.6432, 0.1178]], "relaxed_in": "vdW-DF-cx", "starting_structure": "a measured one from the Crystallography Open Database", "before_relaxation": {"space_group": "P-1", "cell": {"a": 6.574, "b": 7.332, "c": 10.7, "alpha": 72.89, "beta": 73.91, "gamma": 69.77}, "sites": [["K", "2i", 0.2094, 0.2512, 0.0997], ["K", "2i", 0.265, 0.734, 0.4267], ["Mn", "2i", 0.2475, 0.0274, 0.7495], ["H", "2i", 0.181, 0.409, 0.7205], ["H", "2i", 0.271, 0.668, 0.841], ["H", "2i", 0.335, 0.685, 0.718], ["H", "2i", 0.337, 0.327, 0.7836], ["S", "2i", 0.254, 0.7761, 0.0755], ["S", "2i", 0.2665, 0.2269, 0.4162], ["O", "2i", 0.0743, 0.3671, 0.363], ["O", "2i", 0.1087, 0.8808, 0.1824], ["O", "2i", 0.1417, 0.6583, 0.0441], ["O", "2i", 0.1894, 0.1053, 0.5476], ["O", "2i", 0.238, 0.7229, 0.7717], ["O", "2i", 0.2877, 0.3141, 0.7306], ["O", "2i", 0.3091, 0.9291, 0.9554], ["O", "2i", 0.3931, 0.089, 0.3244], ["O", "2i", 0.412, 0.3316, 0.4296], ["O", "2i", 0.4595, 0.6484, 0.1208]]}}, "measured": ["Measured at an unlisted temperature: a = 6.574 Å, b = 7.332 Å, c = 10.700 Å, α = 72.89°, β = 73.91° and γ = 69.77° (Zeitschrift für Kristallographie 217, 242, 2002; COD 8103745). The relaxed volume is 0.5% smaller. In the measured cell, the relaxed fractional coordinates put every atom but H within 0.08 Å of its measured place, and every H within 0.30 Å. A measured place of H is often rough, above all where it was found with X-rays, which hardly see H and put it too near the atom that it is bonded to."], "notes_on_the_results": {"notes": ["Relaxed K₂Mn(SO₄)₂·2H₂O: space group P-1, 38 atoms in the primitive cell, 11.88 Å³ per atom, 2.66 g/cm³", "Neighbours: K1 has 9 O at 2.71 to 3.00 Å. K2 has 8 O at 2.76 to 3.17 Å [1 more O at 3.42 Å]. Mn has 6 O at 2.14 to 2.22 Å [MnO₆ octahedron, angles 85 to 96°]. H1 and H2 have 1 O at 0.99 Å, and face 1 O at 1.83 to 1.92 Å (O–H···O 143 to 160°). H3 and H4 have 1 O at 1.00 Å, and face 1 O at 1.68 Å (O–H···O 162 to 171°). S1 and S2 have 4 O at 1.48 to 1.51 Å. O1, O3 and O9 have 1 S at 1.48 to 1.49 Å and 2 K at 2.76 to 3.00 Å. O2, O7 and O8 have 1 S at 1.51 Å, 1 Mn at 2.17 to 2.22 Å (S–O–Mn 130 to 134°) and 2 K at 2.71 to 2.93 Å. O4 has 1 S at 1.50 Å, 1 Mn at 2.17 Å (S–O–Mn 138°) and 2 K at 2.76 and 3.17 Å. O5 and O6 have 2 H at 0.99 to 1.00 Å (107 to 109° apart), 1 Mn at 2.14 to 2.18 Å and 1 K at 2.83 to 2.90 Å. O10 has 1 S at 1.49 Å and 1 K at 2.80 Å. The shortest K–S distance is 3.37 Å, K–Mn 3.92 Å and K–K 3.99 Å.", "DFT ends in this structure both from the starting structure and from a learned potential's guess.", "Formation energy: −1.526 eV per atom, from bcc K (space group Im-3m), antiferromagnetic fcc Mn (space group Fm-3m, not its usual form), H₂ molecules, orthorhombic S₈ (space group Fddd) and O₂ molecules.", "Magnetism: antiferromagnetic, with no net moment. Spins are opposed in all of the Mn–Mn pairs at 5.43 Å and in all at 5.53 Å. The spins form alternating (001) layers, 5.0 Å apart. The moments within atomic spheres, whose radii are about 0.4 of each atom's shortest bond and so grow with it, are Mn ±4.17 μB.", "This is the lowest state found from 11 collinear starts. On the structure relaxed from parallel spins, rougher runs with fewer k-points give the states these energies in meV per Mn, by the share of Mn–Mn pairs that are opposed: this order (all at 5.43 Å, all at 5.53 Å, none at 6.54 Å and none at 7.31 Å), −5.2; none at 5.43 Å, all at 5.53 Å, none at 6.54 Å and none at 7.31 Å, −4.4; all at 5.43 Å, all at 5.53 Å, all at 6.54 Å and none at 7.31 Å, −4.2; all at 5.43 Å, none at 5.53 Å, none at 6.54 Å and none at 7.31 Å, −4.2; parallel, 0. With the full k-points, and relaxed only where that promised a gain, this state lies 5.2 meV per Mn below parallel spins. Relaxing this order promised next to no gain, so its structure is the one to which the parallel start relaxed. The list leaves out further states, from −0.2 up.", "Band gap (vdW-DF-cx): 2.65 eV, direct, at the zone-boundary point k = (0.5, 0.5, 0). The conduction bands are as low at the zone-boundary point k = (0.5, 0.5, 0.5), to within 0.01 eV. Here k is in the reciprocal axes of the conventional cell."]}, "run_times": {"this_calculation": ["The learned potential PET-OMat, first guess at the structure, which DFT may not use (38 atoms): 15 s on 4 vCPUs (Intel Xeon).", "VASP, vdW-DF-cx single point, 20 runs (spin-polarised): from 1.8 min (38 atoms, 12 k-points, light settings) to 16 min (76 atoms, 9 k-points, light settings) on 32 vCPUs, summing to 2.6 h.", "The learned potential PET-OMat, finite-difference Hessian to precondition DFT's relaxation, 2 runs (38 atoms): 18 to 19 s each on 4 vCPUs (AMD EPYC).", "VASP, vdW-DF-cx relaxation, 2 runs (38 atoms, 12 k-points, spin-polarised): 23 min (8 steps) and 71 min (20 steps) on 32 vCPUs (AMD EPYC).", "VASP, vdW-DF-cx single point with band energies (38 atoms, 48 k-points, bands at 178 k-points, spin-polarised): 79 min on 32 vCPUs (Intel Xeon).", "Together these used 176 vCPU-hours."]}}